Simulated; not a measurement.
{"formula": "Cs2O", "space_group": "R-3m", "property": "doping limits", "method": {"name": "r²SCAN+rVV10 supercells of the charged native defects, at one k-point, corrected for their size, and set against HSE06's band edges", "program": "VASP 6.6.1, with our DFT code for the band edges and the permittivity, and pydefect 0.10.1 for the correction", "known_error": "Where two crystals' limits differed by 0.75 eV or more, the one with the lower value had reached the higher measured carrier density in 26 of 26 p-type pairs, mostly against three oxides, and 36 of 47 n-type ones, and in wide gaps the limits can be too hopeful by 0.7 eV or more."}, "notes": ["The limits are from vacancies of Cs and O; interstitial Cs and O; the antisites O on Cs and Cs on O. Net charges are in brackets, with any spin. With its electrons paired, each is taken at its usual charges, or, if it has none, at growing charges of both signs, up to one that is too great for it, and beyond 4 only as far as its ions' full charges lead. Unpaired electrons are tried where one of those states has a level for them. A listed state needn't be the defect's stable one anywhere in the gap, and at a high charge may include carriers that the host traps beside it. The supercell has 48 atoms, and its images lie 11.5 Å apart. There, at one mean-value k-point, away from Γ, VASP relaxed 23 defect structures with PBEsol, and then, with r²SCAN+rVV10, each defect's best at each charge that it held. A relaxation stops, often at its first step in the second functional, once it is predicted to gain under 4 meV more in the first or 8 meV in the second, and that gain is counted. One that runs out of steps may have up to 50 meV left. The size correction (after Kumagai and Oba) uses a static permittivity of 5.5 to 13.6 by axis.", "A limit is the Fermi level at which the first of these native defects costs nothing, and says nothing of whether a dopant dissolves or is shallow.", "The remaining notes are on the crystal's structure and ground state.", "The gap in r²SCAN+rVV10 is typically 20 to 30% too narrow, by our tests."], "caution": "Some of these results are doubtful; see the notes after them.", "values": {"host_band_gap_eV": 2.26, "p_type_limit_above_valence_band_eV": 0.23, "n_type_limit_below_conduction_band_eV": -0.64, "growth_for_these_limits": "the best for each doping", "are_only_lower_bounds": true}, "structure": {"cell": {"a": 4.132, "c": 19.421}, "sites": [["Cs", "6c", 0, 0, 0.2553], ["O", "3a", 0, 0, 0]], "relaxed_in": "r²SCAN+rVV10", "starting_structure": "a measured one from the Crystallography Open Database"}, "ground_state": {"method": "r²SCAN+rVV10", "program": "our DFT code", "energy_above_hull_meV_per_atom": 0, "magnetic_order": "none"}, "notes_on_the_results": {"notes": ["Aligned by the mean electrostatic potential, HSE06's valence-band top lies 0.58 eV below r²SCAN+rVV10's, and its conduction-band bottom 0.12 eV above r²SCAN+rVV10's, whose gap is 1.57 eV with the supercell's settings. The chemical potentials are bounded by the crystal's competing phases, calculated in our DFT code with r²SCAN+rVV10 at 0 K, and by O₂ at 1000 K and 1 bar, with free energies from CODATA and the NIST-JANAF tables. Any lower form of its own formula is ignored.", "p-type limit: 0.23 eV, counted from the valence-band top into the gap. With the Fermi level there, the O vacancy (2+) costs nothing. By HSE06's edges that is too near the edge to tell whether p-type doping is hindered. This is in the growth that favours p-type doping most, with chemical potentials, counted from the elements at 0 K, of −1.14 eV for Cs and −1.31 eV for O, in equilibrium with solid Cs₂O₂ from the Materials Project.", "In that growth, with the Fermi level at the valence-band top, the formation energies, in the order in which the donors would pin it, are −0.46 eV for the O vacancy (2+), 0.93 eV for Cs on O (3+), 0.75 eV for the O vacancy (+, spin 1/2), 1.83 eV for Cs on O (2+, spin 1/2), 0.99 eV for interstitial Cs (+) and 3.74 eV for Cs on O (+). Around the O vacancy (2+), its 6 nearest Cs (at first 2.83 Å away) move about 0.2 Å outwards.", "n-type limit: −0.64 eV, counted from the conduction-band bottom into the gap, and so inside the band. Only with the Fermi level there would interstitial O (2−) cost nothing. This is in the growth that favours n-type doping most, with chemical potentials, counted from the elements at 0 K, of −0.09 eV for Cs and −3.41 eV for O, in equilibrium with solid Cs₁₁O₃ from the Materials Project.", "In that growth, with the Fermi level at the conduction-band bottom, the formation energies, in the order in which the acceptors would pin it, are 1.27 eV for interstitial O (2−), 2.71 eV for O on Cs (3−), 0.92 eV for the Cs vacancy (−), 3.02 eV for O on Cs (2−, spin 1/2), 1.79 eV for interstitial O (−, spin 1/2) and 3.34 eV for O on Cs (−). Interstitial O (2−) has 6 Cs at 2.86 Å.", "Interstitial Cs (2+) and O on Cs (+) are left out, since each doesn't hold that charge here, and takes electrons from the valence band or from distant atoms. Cs on O (−) is left out, since it doesn't hold that charge here, and gives electrons to the conduction band or to distant atoms. Whether a defect holds a charge was tested only in PBEsol or r²SCAN, so a state that is left out might be held with the Fermi level between r²SCAN's band edge and HSE06's. Both limits lie beyond r²SCAN's own band edges, so such a state could pin the Fermi level sooner.", "A self-trapped hole in the perfect crystal, which isn't counted here, costs nothing with the Fermi level 0.23 eV above the valence-band top, so by this method it pins the Fermi level there first."]}, "run_times": {"this_property": ["Our DFT code, r²SCAN single point, 2 runs (3 atoms): 4 s (108 k-points) and 6 s (500 k-points) on 4 vCPUs (AMD EPYC).", "Our DFT code, r²SCAN single point with band energies, 3 runs (3 atoms, 108 k-points): from 4 s (bands at 11 k-points) to 5 s (bands at 19 k-points) on 4 vCPUs (AMD EPYC), summing to 14 s.", "Our DFT code, HSE06 single point with band energies (3 atoms, 108 k-points, bands at 1 k-point): 6 s on 16 vCPUs (AMD EPYC).", "Our DFT code, r²SCAN single point with band energies (3 atoms, 196 k-points, bands at 4 k-points): 3 s on 4 vCPUs (AMD EPYC 9R45).", "Our DFT code, r²SCAN DFPT Γ-point phonons, permittivity and Born charges with their ground state (3 atoms, 196 k-points, further k-points of its own for the field's response): 29 s on 4 vCPUs (Intel Xeon Platinum 8488C).", "pydefect, finite-size charge corrections, 35 runs: 2 to 4 s each on 4 vCPUs, summing to 88 s.", "Its runs, timed or not, include those on the perfect crystal, and any on an element, but not those behind its hull of competing phases."]}}